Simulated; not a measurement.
{"formula": "V2O3", "space_group": "R-3c", "property": "relaxed structure and ground state", "method": {"name": "AM05", "program": "VASP 6.6.1", "in_general": "The crystal is relaxed with density functional theory in VASP, a plane-wave PAW code, using AM05, a GGA functional, with spin. DFT starts from a learned potential's guess (PET-MAD or PET-OMat) where that lies near the starting structure, and from the starting structure too where the guess goes far. A few collinear magnetic orders are tried wherever a moment survives, and the relaxation keeps the starting symmetry unless such an order lowers it. All this is at 0 K, for perfectly ordered crystals, without zero-point energy, spin–orbit coupling, a Hubbard U or long-range dispersion forces. VASP gives the energies, forces and stresses, and our own optimiser moves the atoms and the cell, with the stress corrected for the finite cutoff.", "caveats": ["The ground state's runs didn't search the filling of the open d or f shell, so a state of lower energy, perhaps with a gap, may have been missed."]}, "values": {"volume_Å3_per_atom": 9.36, "density_g_per_cm3": 5.32, "band_gap_eV": 0.0, "magnetic_order": "ferromagnetic", "net_spin_moment_μB_per_formula_unit": 2.17, "largest_atomic_spin_moment_μB": 0.8}, "structure": {"cell": {"a": 4.773, "c": 14.242}, "sites": [["V", "12c", 0, 0, 0.1604], ["O", "18e", 0.3256, 0, 0.25]], "relaxed_in": "AM05", "starting_structure": "a measured one from the Crystallography Open Database", "before_relaxation": {"space_group": "R-3c", "cell": {"a": 4.942, "c": 14.016}, "sites": [["V", "12c", 0, 0, 0.1533], ["O", "18e", 0.3198, 0, 0.25]]}}, "measured": ["Measured at an unlisted temperature: a = 4.942 Å and c = 14.016 Å (Rozier et al., Zeitschrift für anorganische und allgemeine Chemie 628, 1236, 2002; COD 1532124). The relaxed volume is 5.2% smaller. In the measured cell, the relaxed fractional coordinates put every atom within 0.10 Å of its measured place."], "notes_on_the_results": {"notes": ["Relaxed V₂O₃: space group R-3c, 10 atoms in the primitive cell, 9.36 Å³ per atom, 5.32 g/cm³", "Neighbours: V has 6 O (3 at 1.95 and 3 at 2.01 Å) [VO₆ octahedron, angles 84 to 93°]. O has 4 V (2 at 1.95 and 2 at 2.01 Å). The shortest V–V distance is 2.55 Å.", "Elemental O couldn't be calculated in AM05, so there is no formation energy.", "Magnetism: ferromagnetic, with a net moment of 2.17 μB per formula unit (μ₀M = 0.541 T). The moments within atomic spheres, whose radii are about 0.4 of each atom's shortest bond and so grow with it, are V 0.80 μB.", "This is the lowest state found from 12 collinear starts. On the structure relaxed from parallel spins, rougher runs with fewer k-points give the states these energies in meV per V, by the share of V–V pairs that are opposed: parallel, 0; all at 2.55 Å, 2/3 at 2.76 Å, 1/3 at 3.52 Å and 1/3 at 3.64 Å, +13.2; all at 2.55 Å, 1/3 at 2.76 Å, 1/3 at 3.52 Å and 2/3 at 3.64 Å, +16.9; none at 2.55 Å, 1/3 at 2.76 Å, 1/3 at 3.52 Å and 1/3 at 3.64 Å, +17.6. With each relaxed and with the full k-points, the best other state lies 11.3 meV per V higher. The list leaves out further states, from +19.6 up.", "Band gap (AM05): none, so it is a metal. Its electrons could fill whole bands, but these overlap the next by at least 1.17 eV. The density of states at the Fermi level, averaged over about 0.1 eV, is 0.23 per eV per atom. Its spin polarisation is 8%, in favour of the majority spin."]}, "run_times": {"this_calculation": ["VASP, AM05 single point, 10 runs (10 atoms): from 28 s (196 k-points, light settings) to 2.3 min (864 k-points, spin-polarised) on 16 vCPUs, summing to 11 min.", "VASP, AM05 single point, 10 runs (spin-polarised): from 46 s (20 atoms, 98 k-points, light settings) to 75 min (40 atoms, 216 k-points) on 32 vCPUs, summing to 2.1 h.", "The learned potential PET-OMat, finite-difference Hessian to precondition DFT's relaxation, 5 runs: from 11 s (10 atoms) to 15 s (40 atoms) on 4 vCPUs (AMD EPYC), summing to 60 s.", "VASP, AM05 relaxation, 2 runs (10 atoms, spin-polarised): 2.1 min (245 k-points, 3 steps) and 8.1 min (6×6×6 k-mesh, 7 steps) on 16 vCPUs (AMD EPYC).", "VASP, AM05 relaxation, 3 runs (spin-polarised): from 8.9 min (20 atoms, 128 k-points, 4 steps) to 52 min (40 atoms, 60 k-points, 4 steps) on 32 vCPUs, summing to 73 min.", "VASP, AM05 single point with band energies (10 atoms, 864 k-points, bands at 162 k-points, spin-polarised): 3.5 min on 16 vCPUs (AMD EPYC).", "Together these used 112 vCPU-hours."]}}